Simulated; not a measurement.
{"material": "amorphous SiO₂/largely crystalline HfO₂ with an oxide layer of 75% Yb and 25% In", "family": "dipole layers between amorphous silica and largely crystalline hafnia", "design": {"dopant": "Yb", "codopant": "In", "share": 25}, "added_cations_1e14_per_cm2": {"In": 1.81, "Yb": 5.44}, "method": "Learned potentials made this structure. NEP89 quenched the two films, and PET-MAD relaxed them, and then, with every mass set to 25 u, melted the middle of the stack at 5000 K, held it at 3200 K for 4.5 ps, cooled it to 1400 K in 9 ps and then to 100 K, and relaxed it. r²SCAN in VASP at 420 eV (PAW, Γ point, dipole correction) then relaxed it for up to 12 steps, towards 0.12 eV/Å. Atoms tagged 0 stayed where the potentials put them, and those tagged 2 moved as one body. A threshold shift is the vacuum step of a blank, which is the same stack with a layer of HfO₂, less this stack's. The learned potential is poor for open 4f shells, so it melted Lu in place of Yb, and only the DFT relaxation tells the two apart. There Yb is trivalent, with its 4f electrons held in the core, so their levels are left out of the gap. Our DFT code has no PAW file of Eu, Gd or Yb with 4f in the core, so VASP calculated these cells. The undoped ones are our DFT code's.", "check_against_measurements": "This method missed its check: for six elements, differences between mean shifts were 0.32 V off, where 0.25 was allowed and predicting no change gives 0.44. That supports a large change's direction, and not its size. The other quantities are unchecked. No measured shift was compared for In. No measured shift was compared for Yb.", "limits": "There is no silicon channel, gate metal or fixed charge, and the layer was put at the interface by hand. The potentials have no explicit long-range electrostatics. PET-MAD's energies favour large dipoles more than r²SCAN's do, so it probably exaggerates differences between layers. The slab's free faces can set its gap. The melt's height is fixed by an assumed volume for each oxide, which the added thickness mostly repeats.", "note": "This is one small glass. Its step scatters from glass to glass by 0.6 to 1.2 V, depending on the layer, so only the mean of many is a prediction. A state's shares are of its weight inside VASP's PAW spheres, and another division would give other shares.", "zero_of_the_shifts": "The blank only adds HfO₂ to HfO₂, which should shift nothing, yet its vacuum step lies 0.26 ± 0.05 V from that of the stack with no layer, for an unknown cause. So the zero of these shifts is unsure by about that much, and those from the blank were mostly more negative than the measured ones. This layer's mean shift is negative from the blank and positive from the stack with no layer, so the calculation doesn't show which way it moves a threshold.", "threshold_shift_of_all_cells_V": {"mean": -0.165, "standard_error": 0.072, "cells": 125, "mean_from_the_stack_with_no_layer": 0.103}, "r2SCAN": {"vacuum_step_hafnia_less_silica_eV": -2.064, "slab_gap_eV": 2.43, "highest_filled_state_shares": {"Si": 0.01, "O": 0.95, "Hf": 0.0, "Yb": 0.04, "In": 0.0}, "lowest_empty_state_shares": {"Si": 0.0, "O": 0.4, "Hf": 0.07, "Yb": 0.03, "In": 0.5}, "threshold_shift_V": 0.042, "largest_force_left_eV_per_angstrom": 0.198, "dopants": {"In": {"effective_coordination_number": 4.28, "oxygen_bond_angstrom": 2.103, "share_of_its_oxygens_on_Si": 0.67, "share_of_its_oxygens_on_Hf": 0.33}, "Yb": {"effective_coordination_number": 5.67, "oxygen_bond_angstrom": 2.216, "share_of_its_oxygens_on_Si": 0.55, "share_of_its_oxygens_on_Hf": 0.52}}, "Si_O_Si_bridges": 40, "oxygens_on_one_Si": 16, "O_O_bonds": 0}, "structure_from_the_learned_potentials": {"cell_angstrom": [10.5, 10.5, 29.0], "elements": "Si O Si O Si O Si Si O O O Si O Si O O O Si O O O O Si O Si O O O O Si O O O O O O Si Si Si Si Si O O O O O Si O O O O O O O O O Si O O O Si Si O O O Si O Si O O Si Si O O Hf Hf O O Hf O Hf O O O O Hf Hf O Hf O Hf O O Hf O O O O O Hf O Hf O O O O Hf O O O O Hf O O Hf O O Hf Hf O O Hf O Hf Hf O Hf O O O Hf O O O Hf O O O O O O Hf Hf O Yb O Yb Yb O O O O Yb O Yb O Yb O O O In O In O", "tags": "01010000111111011111110110011001001011101000011110000010000101001101001012122112212112211222111221112121111122121111221112221212122122122212122211111111111111111111", "positions_angstrom": [[3.743, 9.258, 7.23], [5.062, 4.144, 10.738], [0.996, 9.025, 6.389], [4.918, 1.613, 10.863], [5.669, 6.847, 7.397], [3.729, 0.395, 7.444], [1.188, 6.043, 6.07], [9.689, 3.949, 5.838], [5.766, 5.724, 12.716], [1.938, 4.963, 15.377], [9.939, 4.892, 16.096], [8.71, 1.054, 9.256], [10.234, 0.726, 15.96], [1.439, 3.823, 10.8], [6.398, 7.084, 8.822], [5.763, 8.287, 13.149], [6.498, 9.952, 10.795], [5.679, 9.675, 14.038], [0.275, 4.41, 9.792], [8.933, 10.046, 9.892], [3.797, 7.006, 14.172], [0.707, 2.687, 11.707], [3.985, 4.706, 6.191], [7.174, 3.526, 12.437], [5.259, 0.215, 11.563], [5.349, 4.508, 5.265], [6.988, 3.467, 7.099], [9.018, 1.899, 10.591], [1.368, 9.844, 10.463], [10.188, 5.199, 8.504], [9.614, 4.097, 7.466], [9.484, 1.503, 13.608], [8.946, 6.193, 8.788], [3.477, 3.138, 6.429], [1.96, 5.126, 11.606], [4.702, 2.614, 8.511], [6.324, 4.624, 11.648], [4.777, 6.985, 12.911], [4.338, 2.868, 10.064], [4.295, 1.884, 7.127], [0.299, 1.38, 14.568], [2.595, 9.152, 6.081], [4.532, 5.652, 7.441], [8.241, 4.316, 5.133], [0.747, 9.041, 8.0], [2.722, 3.101, 10.106], [0.478, 4.429, 14.884], [8.019, 7.762, 10.745], [3.73, 7.114, 11.645], [8.18, 1.117, 6.095], [0.695, 7.567, 5.722], [9.844, 1.242, 8.104], [0.072, 10.287, 5.901], [0.232, 5.026, 5.252], [1.574, 7.258, 10.027], [2.716, 5.594, 5.666], [6.854, 4.629, 5.947], [5.634, 1.477, 6.314], [7.288, 1.22, 8.505], [10.165, 4.632, 13.538], [9.772, 1.103, 6.453], [7.97, 9.334, 11.043], [5.046, 8.304, 6.894], [3.22, 8.6, 8.624], [7.366, 5.287, 10.585], [7.67, 6.592, 9.703], [6.85, 6.189, 6.457], [1.714, 8.734, 9.322], [0.929, 5.877, 7.681], [10.278, 2.436, 5.654], [2.102, 6.743, 11.491], [7.044, 1.832, 7.009], [4.132, 1.272, 16.569], [2.94, 3.009, 21.854], [5.137, 1.318, 18.373], [1.691, 6.501, 23.441], [5.794, 4.755, 23.865], [6.551, 10.341, 18.663], [2.528, 10.041, 19.784], [0.545, 4.752, 23.867], [1.692, 3.003, 23.441], [1.386, 1.269, 19.854], [8.189, 3.002, 21.855], [4.536, 4.733, 16.525], [6.547, 2.764, 18.502], [9.603, 8.251, 22.337], [6.941, 3.004, 23.441], [9.345, 8.199, 20.313], [2.617, 3.041, 19.78], [0.547, 8.252, 23.861], [4.354, 8.255, 22.336], [5.468, 10.005, 22.051], [4.363, 6.536, 18.456], [5.396, 4.724, 18.447], [4.018, 3.111, 18.338], [0.546, 1.254, 23.864], [8.188, 6.506, 21.854], [9.049, 1.222, 20.085], [9.636, 6.732, 18.187], [5.314, 8.383, 18.603], [2.988, 4.757, 23.813], [8.214, 6.489, 19.684], [0.217, 6.5, 22.051], [1.176, 0.285, 13.697], [4.077, 1.297, 20.162], [1.614, 4.778, 19.874], [8.252, 9.801, 19.72], [4.048, 8.301, 20.23], [0.219, 3.004, 22.05], [2.938, 10.003, 21.853], [1.551, 8.308, 19.512], [9.604, 4.751, 22.338], [4.124, 4.738, 20.196], [9.422, 4.754, 20.125], [0.088, 1.227, 18.159], [1.642, 10.272, 17.751], [8.238, 1.257, 23.812], [1.69, 10.002, 23.438], [0.559, 8.294, 17.552], [9.647, 9.862, 18.258], [4.112, 9.85, 14.56], [9.604, 1.254, 22.337], [5.796, 1.253, 23.866], [6.94, 6.504, 23.44], [8.146, 3.148, 19.711], [2.988, 8.254, 23.811], [2.731, 6.51, 19.702], [2.988, 1.255, 23.806], [4.674, 8.336, 16.681], [8.235, 4.755, 23.809], [4.354, 4.755, 22.338], [1.732, 6.452, 17.827], [8.239, 8.254, 23.813], [8.188, 10.005, 21.855], [3.356, 9.812, 16.428], [5.468, 3.004, 22.052], [2.939, 6.504, 21.854], [5.797, 8.256, 23.864], [9.424, 2.92, 18.181], [0.215, 10.002, 22.051], [6.946, 8.072, 19.693], [4.356, 1.254, 22.335], [6.942, 10.004, 23.442], [5.467, 6.506, 22.05], [3.073, 3.199, 16.331], [1.516, 2.908, 17.842], [0.017, 0.508, 11.568], [0.23, 4.76, 18.206], [1.022, 2.784, 14.958], [8.8, 9.65, 12.424], [6.914, 4.869, 19.867], [7.032, 6.129, 17.672], [8.839, 9.809, 14.622], [4.026, 9.988, 18.411], [3.344, 6.519, 16.128], [6.867, 9.684, 15.124], [2.578, 9.184, 13.082], [3.901, 9.912, 11.717], [1.94, 8.411, 16.039], [5.915, 0.449, 13.056], [8.54, 6.467, 16.346], [1.347, 7.591, 12.616], [9.161, 3.263, 12.332], [9.556, 8.165, 15.86]]}, "structure_after_r2SCAN": {"cell_angstrom": [10.5, 10.5, 29.0], "elements": "Si O Si O Si O Si Si O O O Si O Si O O O Si O O O O Si O Si O O O O Si O O O O O O Si Si Si Si Si O O O O O Si O O O O O O O O O Si O O O Si Si O O O Si O Si O O Si Si O O Hf Hf O O Hf O Hf O O O O Hf Hf O Hf O Hf O O Hf O O O O O Hf O Hf O O O O Hf O O O O Hf O O Hf O O Hf Hf O O Hf O Hf Hf O Hf O O O Hf O O O Hf O O O O O O Hf Hf O Yb O Yb Yb O O O O Yb O Yb O Yb O O O In O In O", "tags": "01010000111111011111110110011001001011101000011110000010000101001101001012122112212112211222111221112121111122121111221112221212122122122212122211111111111111111111", "positions_angstrom": [[3.743, 9.258, 7.23], [4.98, 4.22, 10.65], [0.996, 9.025, 6.389], [4.947, 1.701, 10.891], [5.669, 6.847, 7.397], [3.729, 0.395, 7.444], [1.188, 6.043, 6.07], [9.689, 3.949, 5.838], [5.797, 5.79, 12.55], [1.698, 4.919, 15.203], [9.672, 4.769, 15.875], [8.697, 1.027, 9.226], [9.937, 0.685, 15.776], [1.412, 3.767, 10.776], [6.398, 7.084, 8.822], [5.638, 8.289, 13.114], [6.533, 10.013, 10.772], [5.434, 9.654, 14.001], [0.248, 4.398, 9.796], [8.948, 10.029, 9.89], [3.848, 6.713, 14.148], [0.672, 2.624, 11.655], [3.985, 4.706, 6.191], [7.032, 3.476, 12.369], [5.261, 0.254, 11.492], [5.349, 4.508, 5.265], [6.988, 3.467, 7.099], [8.96, 1.9, 10.539], [1.355, 9.738, 10.555], [10.188, 5.199, 8.504], [9.614, 4.097, 7.466], [9.319, 1.497, 13.412], [8.946, 6.193, 8.788], [3.477, 3.138, 6.429], [1.977, 5.055, 11.583], [4.702, 2.614, 8.511], [6.269, 4.615, 11.55], [4.723, 6.945, 12.856], [4.306, 2.891, 10.04], [4.295, 1.884, 7.127], [0.079, 1.333, 14.414], [2.595, 9.152, 6.081], [4.532, 5.652, 7.441], [8.241, 4.316, 5.133], [0.747, 9.041, 8.0], [2.685, 3.047, 10.064], [0.261, 4.392, 14.689], [7.977, 7.73, 10.746], [3.65, 7.147, 11.622], [8.18, 1.117, 6.095], [0.695, 7.567, 5.722], [9.844, 1.242, 8.104], [0.072, 10.287, 5.901], [0.232, 5.026, 5.252], [1.551, 7.2, 9.994], [2.716, 5.594, 5.666], [6.854, 4.629, 5.947], [5.634, 1.477, 6.314], [7.288, 1.22, 8.505], [10.036, 4.66, 13.305], [9.772, 1.103, 6.453], [7.952, 9.302, 11.019], [5.046, 8.304, 6.894], [3.22, 8.6, 8.624], [7.385, 5.209, 10.515], [7.662, 6.56, 9.688], [6.85, 6.189, 6.457], [1.708, 8.688, 9.318], [0.929, 5.877, 7.681], [10.278, 2.436, 5.654], [2.055, 6.668, 11.47], [7.044, 1.832, 7.009], [3.74, 1.175, 16.352], [2.473, 2.897, 21.612], [4.702, 1.226, 18.17], [1.224, 6.388, 23.199], [5.327, 4.643, 23.623], [6.083, 10.265, 18.561], [2.089, 9.942, 19.556], [0.077, 4.639, 23.625], [1.224, 2.891, 23.199], [0.957, 1.161, 19.646], [7.722, 2.89, 21.613], [4.218, 4.614, 16.368], [6.129, 2.642, 18.327], [9.136, 8.139, 22.095], [6.474, 2.891, 23.199], [8.898, 8.087, 20.087], [2.2, 2.924, 19.55], [0.08, 8.139, 23.619], [3.886, 8.143, 22.094], [5.001, 9.892, 21.809], [4.028, 6.452, 18.252], [5.042, 4.606, 18.249], [3.627, 3.007, 18.145], [0.079, 1.141, 23.622], [7.721, 6.394, 21.612], [8.614, 1.112, 19.884], [9.286, 6.617, 17.987], [4.875, 8.355, 18.418], [2.52, 4.644, 23.571], [7.816, 6.343, 19.433], [-0.25, 6.387, 21.809], [1.037, 0.27, 13.599], [3.631, 1.189, 19.95], [1.217, 4.656, 19.67], [7.838, 9.688, 19.478], [3.62, 8.212, 20.014], [-0.248, 2.891, 21.809], [2.47, 9.89, 21.611], [1.15, 8.197, 19.301], [9.137, 4.639, 22.096], [3.701, 4.646, 19.976], [9.011, 4.633, 19.897], [-0.304, 1.126, 17.961], [1.218, 10.164, 17.548], [7.771, 1.144, 23.57], [1.223, 9.889, 23.196], [0.196, 8.168, 17.371], [9.23, 9.781, 18.031], [3.81, 9.75, 14.351], [9.137, 1.142, 22.095], [5.328, 1.141, 23.624], [6.472, 6.392, 23.198], [7.733, 3.033, 19.484], [2.521, 8.141, 23.569], [2.352, 6.373, 19.467], [2.521, 1.143, 23.564], [4.311, 8.308, 16.504], [7.768, 4.642, 23.567], [3.886, 4.642, 22.096], [1.365, 6.312, 17.656], [7.772, 8.142, 23.571], [7.721, 9.893, 21.614], [2.954, 9.728, 16.195], [5.0, 2.892, 21.81], [2.471, 6.392, 21.612], [5.329, 8.144, 23.622], [9.031, 2.804, 17.978], [-0.252, 9.89, 21.809], [6.596, 7.934, 19.259], [3.889, 1.141, 22.093], [6.475, 9.892, 23.2], [5.0, 6.393, 21.808], [2.748, 3.116, 16.127], [1.138, 2.792, 17.645], [-0.096, 0.526, 11.527], [-0.154, 4.63, 18.018], [0.784, 2.744, 14.8], [8.734, 9.612, 12.414], [6.504, 4.752, 19.712], [6.799, 5.757, 17.471], [8.529, 9.785, 14.576], [3.572, 9.928, 18.184], [3.062, 6.432, 15.997], [6.561, 9.697, 15.155], [2.42, 9.274, 12.654], [3.932, 9.91, 11.461], [1.612, 8.261, 15.916], [5.766, 0.431, 13.047], [8.234, 6.308, 16.116], [1.303, 7.516, 12.593], [9.029, 3.286, 12.158], [9.218, 8.077, 15.699]]}, "run_times": ["melt and quench of 2 cells with the learned potential PET-MAD, 64 runs (164 atoms): 4,088 to 6,541 s each on 4 vCPUs (AMD EPYC).", "r²SCAN relaxation in VASP, 127 runs (164 atoms): 902 to 9,894 s each on 16 vCPUs (AMD EPYC, Intel Xeon).", "HSE06 single point in VASP, 4 runs (164 atoms): 1,234 to 2,274 s each on 16 vCPUs (AMD EPYC).", "r²SCAN relaxation in VASP, with no result as it passed its time limit: 24,004 s on 16 vCPUs (AMD EPYC)."]}